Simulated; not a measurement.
{"formula": "GaAl3N4", "space_group": "Cm", "property": "core-level shift in X-ray photoemission", "of": {"line": "Al 2p", "reference": "aluminium, in space group 225"}, "method": {"name": "r²SCAN without spin–orbit coupling, with a core electron taken out of one atom in a supercell of 72 atoms, and the valence electrons relaxed (ΔSCF). Our own script subtracts the reference crystal's result", "program": "VASP 6.6.1, with our DFT code and pydefect 0.10.1 for a charged supercell's images", "known_error": "In our tests on 31 lines of mostly covalent crystals with a gap and no oxygen or halogen, it missed the measured shifts by 0.3 eV on average, usually too high, and by about 0.9 in diamond, AlN and ZnS, while in ionic oxides most shifts were about 1 eV too high."}, "notes": ["The hole leaves the supercell charged. The screening part includes a correction of +0.51 eV for its periodic images, with the electrons' permittivity of 4.4 to 4.6 that our DFT code gives in r²SCAN.", "Counted from the valence band's top, as the known error's measurements of such crystals are too, a shift tells as much of that top as of the atom's charge. Counted from the Fermi level, as most spectra are, the line would lie higher by up to that top's real distance from the conduction band. The top is r²SCAN's, whose error differs between kinds of state, so a small shift between two crystals with unlike tops may be the functional's.", "The sites of Al are numbered as the structure lists them, and a value without a site is the mean over its atoms.", "A positive shift is a higher binding energy than the reference's. The initial-state part is from the level's depth in the ground state, and the screening part is positive where the hole is screened less well than in the reference. Satellites, vibrations and surfaces are left out.", "The level's depth is from the crystal's own cell, and the screening part from two runs of the supercell with the same settings, with the hole and without. There the hole's atom is a species of its own, and the others may have softer PAW files.", "The reference was calculated at its measured structure.", "The remaining notes are on the crystal's structure and ground state.", "The gap in r²SCAN is typically 20 to 30% too narrow, by our tests."], "structure": {"cell": {"a": 11.437, "b": 3.125, "c": 5.41, "beta": 118.23}, "sites": [["Ga", "2a", 0, 0, 0], ["Al", "2a", 0.2479, 0, 0.5825], ["Al", "2a", 0.4992, 0, 0.4999], ["Al", "2a", 0.7503, 0, 0.0836], ["N", "2a", 0.1937, 0, 0.1936], ["N", "2a", 0.4357, 0, 0.7633], ["N", "2a", 0.6886, 0, 0.6899], ["N", "2a", 0.9389, 0, 0.2791]], "relaxed_in": "r²SCAN", "starting_structure": "an ordered model of a disordered alloy, made by putting other elements into a structure from the Materials Project or the Crystallography Open Database and relaxing it with the learned potential PET-OMat"}, "values": {"binding_energy_from_the_valence_band_top_eV": 71.5, "binding_energy_shift_eV": -1.2, "initial_state_part_eV": -3.03, "screening_part_eV": 1.83, "binding_energy_from_the_valence_band_top_by_site_eV": {"Al1": 71.52, "Al2": 71.45, "Al3": 71.52}, "binding_energy_shift_by_site_eV": {"Al1": -1.18, "Al2": -1.25, "Al3": -1.18}, "initial_state_part_by_site_eV": {"Al1": -3.01, "Al2": -3.08, "Al3": -3.01}, "screening_part_by_site_eV": {"Al1": 1.83, "Al2": 1.83, "Al3": 1.83}, "counted_from": "the valence band's top", "reference_counted_from": "the Fermi level"}, "ground_state": {"method": "r²SCAN", "program": "our DFT code", "energy_above_hull_meV_per_atom": 5, "magnetic_order": "none"}, "run_times": {"this_property": ["Our DFT code, r²SCAN DFPT permittivity and Born charges with their ground state (8 atoms, 120 k-points, further k-points of its own for the field's response): 10 s on 16 vCPUs (AMD EPYC).", "pydefect, image-charge correction: 1 s on 4 vCPUs (Intel Xeon).", "Its runs, timed or not, include those on its reference."]}}